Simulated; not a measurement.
{"formula": "CuPdScO4", "space_group": "Imma", "property": "elastic stiffness", "method": {"name": "r²SCAN, from the stresses under strains of about 1% with the atoms relaxed, at 0 K", "program": "dft", "known_error": "In our tests of r²SCAN on semiconductors and insulators without moments, the bulk modulus was typically 6% from the measured one (167 crystals), and the shear modulus 4%, mostly too high (57). The strained cells have tetrahedra with Blöchl's correction."}, "notes": ["The constants are the independent ones, in Voigt's notation, with x along a and y in the plane of a and b.", "The first three moduli are a polycrystal's, as Hill's means of Reuss's and Voigt's bounds, and they give the sound speeds and the Debye temperature. The hydrostatic bulk modulus is a single crystal's, in the limit of zero pressure. The minimum conductivity is Cahill's estimate of what vibrations alone would carry in the same solid fully disordered, at high temperature, and isn't the crystal's.", "An elastically stable crystal can still have unstable vibrations.", "The remaining notes are on the crystal's structure and ground state.", "r²SCAN binds monovalent Cu in oxides too weakly against divalent Cu and the metal, by about 0.1 eV for each Cu atom in our test against measurement. So it makes Cu₂O unstable against CuO and Cu, though the real one is stable.", "r²SCAN puts Cu's and Ag's filled d levels too high, so such a compound's gap is typically 0.8 to 1.5 eV too narrow, and can close."], "structure": {"cell": {"a": 6.102, "b": 6.202, "c": 8.495}, "sites": [["Cu", "4e", 0, 0.25, 0.6237], ["Pd", "4c", 0.25, 0.25, 0.25], ["Sc", "4a", 0, 0, 0], ["O", "8h", 0, 0.0233, 0.2503], ["O", "8i", 0.229, 0.25, 0.0083]], "relaxed_in": "r²SCAN", "starting_structure": "a calculated one from the Alexandria database"}, "values": {"bulk_modulus_GPa": 162, "shear_modulus_GPa": 50.7, "young_modulus_GPa": 138, "poisson_ratio": 0.36, "elastically_stable": true, "elastic_constants_GPa": {"C11": 243, "C12": 113, "C13": 137, "C22": 269, "C23": 130, "C33": 195, "C44": 48.2, "C55": 56.6, "C66": 46.3}, "density_g_per_cm3": 5.76, "hydrostatic_bulk_modulus_GPa": 161, "bulk_modulus_bounds_GPa": [161, 163], "shear_modulus_bounds_GPa": [49.3, 52.1], "universal_anisotropy_index": 0.29, "bulk_over_shear_modulus": 3.2, "young_moduli_along_x_y_z_GPa": [144, 180, 97.7], "linear_compressibilities_along_x_y_z_per_TPa": [1.79, 1.62, 2.79], "longitudinal_sound_speed_km_per_s": 6.31, "transverse_sound_speed_km_per_s": 2.97, "mean_sound_speed_km_per_s": 3.34, "debye_temperature_K": 441, "minimum_lattice_thermal_conductivity_W_per_m_K": 1.3}, "ground_state": {"method": "r²SCAN", "program": "dft", "energy_above_hull_meV_per_atom": 123, "magnetic_order": "none"}, "run_times": {"this_property": ["r²SCAN relaxation in a fixed cell for the elastic constants, 6 runs (14 atoms, 11×11×11 k-mesh): from 47 s (4 steps) to 88 s (5 steps) on 16 vCPUs (Intel Xeon), summing to 6.7 min."]}}